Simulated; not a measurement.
{"formula": "ScNiBi", "space_group": "F-43m", "property": "lattice thermal conductivity", "of": {"temperature_K": 600}, "method": {"name": "the phonons' Boltzmann equation with three-phonon, four-phonon and isotope scattering, and wave-like tunnelling between branches, on forces from r²SCAN", "program": "The DFT code, phono3py 4.13 and FourPhonon 1.3, with our own scripts for the force constants", "known_error": "In our test of r²SCAN near 300 K on 44 crystals that are bonded in three dimensions, it lay typically 13% above single crystals' measured values and 50% above polycrystals', and one in ten was off by a factor of 2."}, "notes": ["The crystal is taken as perfectly ordered, and any mixing of its elements on one kind of site, as in a solid solution, would usually lower the conductivity, and greatly if their masses differ widely.", "The conductivity is a mean over directions, for the perfect lattice as it is at 0 K, whether or not that survives to this temperature.", "The force constants were fitted to the forces in 78 randomly displaced supercells, without the long-range forces of Born charges, for which the crystal's gap in r²SCAN is too narrow.", "The strongest bonds set the cubic forces' share, which says little of a loosely held atom.", "The carriers' medians are weighted by the heat that each mode carries, and that of the free path needn't be the product of the other two. These medians follow whichever modes still carry the heat, so more scattering can raise them.", "Branches are counted from the lowest at each wavevector.", "The phonons' mesh has 4,913 wavevectors, and a listed mode's share of the heat is that of all its equivalent wavevectors together. The modes nearest Γ also stand for the longer waves that the mesh misses, so their shares, and those of the lowest frequencies, depend on the mesh.", "Tunnelling between branches is in the conductivity, and is left out of the shares of the heat and of the medians.", "The grains' walls are taken to scatter every phonon.", "Wavevectors q are in the reciprocal axes of the conventional cell.", "The vibrations are calculated without spin–orbit coupling, which can shift them with such heavy atoms.", "The remaining notes are on the crystal's structure and ground state.", "Without spin–orbit coupling, the gap in r²SCAN of a compound of Pb, Bi or Po can be far wider than the real one, as it is in PbTe and Bi₂Te₃."], "values": {"conductivity_W_per_m_K": 5.2, "isotopically_pure_conductivity_W_per_m_K": 5.3, "conductivity_in_100_nm_grains_W_per_m_K": 3.7, "frequency_below_which_heat_is_carried_in_100_nm_grains_cm-1": {"50%": 70, "90%": 102}, "percent_of_heat_by_the_lowest_three_branches_in_100_nm_grains": 94, "lattice_thermal_diffusivity_mm2_per_s": 2.6, "isochoric_heat_capacity_MJ_per_m3_K": 2.05, "heat_carriers": {"median_free_path_nm": 32, "median_speed_km_per_s": 2.3, "median_lifetime_ps": 13, "percent_of_heat_capacity_that_carries_half_the_heat": 2.0}, "frequency_below_which_heat_is_carried_cm-1": {"50%": 60, "90%": 98}, "percent_of_heat_by_frequency_cm-1": {"0 to 40": 27, "40 to 60": 22, "60 to 80": 23, "80 to 100": 19, "100 to 120": 4, "over 120": 4}, "percent_of_heat_by_branch": {"1": 28, "2": 31, "3": 36, "4": 0, "5": 0, "6": 1, "7 to 9": 3}, "modes_that_carry_the_most_heat": [{"branch": 3, "at": "q = (1/17, 1/17, 1/17)", "equivalent_wavevectors": 8, "frequency_cm-1": 25, "speed_km_per_s": 4.4, "lifetime_ps": 47, "percent_of_heat": 3.7}, {"branch": 3, "at": "q = (3/17, 3/17, 1/17)", "equivalent_wavevectors": 24, "frequency_cm-1": 59, "speed_km_per_s": 3.8, "lifetime_ps": 26, "percent_of_heat": 3.0}, {"branch": 3, "at": "q = (2/17, 2/17, 0)", "equivalent_wavevectors": 12, "frequency_cm-1": 40, "speed_km_per_s": 4.2, "lifetime_ps": 29, "percent_of_heat": 2.4}, {"branch": 3, "at": "q = (4/17, 2/17, 0)", "equivalent_wavevectors": 24, "frequency_cm-1": 62, "speed_km_per_s": 3.9, "lifetime_ps": 18, "percent_of_heat": 2.2}, {"branch": 3, "at": "q = (2/17, 0, 0)", "equivalent_wavevectors": 6, "frequency_cm-1": 29, "speed_km_per_s": 4.6, "lifetime_ps": 36, "percent_of_heat": 2.1}, {"branch": 1, "at": "q = (4/17, 2/17, 0)", "equivalent_wavevectors": 24, "frequency_cm-1": 35, "speed_km_per_s": 2.3, "lifetime_ps": 50, "percent_of_heat": 2.0}, {"branch": 1, "at": "q = (3/17, 3/17, 1/17)", "equivalent_wavevectors": 24, "frequency_cm-1": 35, "speed_km_per_s": 2.4, "lifetime_ps": 45, "percent_of_heat": 1.9}, {"branch": 3, "at": "q = (3/17, 1/17, 1/17)", "equivalent_wavevectors": 24, "frequency_cm-1": 47, "speed_km_per_s": 4.2, "lifetime_ps": 9.9, "percent_of_heat": 1.5}], "heat_capacity_weighted_anharmonic_linewidth_percent_of_frequency": 1.2, "cubic_forces_at_classical_thermal_displacements_percent_of_harmonic": 22, "four_phonon_percent_of_heat_carrying_phonons_scattering": 10, "tunnelling_percent_of_conductivity": 1}, "structure": {"cell": {"a": 6.21}, "sites": [["Sc", "4a", 0, 0, 0], ["Ni", "4c", 0.25, 0.25, 0.25], ["Bi", "4b", 0.5, 0.5, 0.5]], "relaxed_in": "r²SCAN", "starting_structure": "a calculated one from the Materials Project"}, "ground_state": {"method": "r²SCAN", "program": "dft", "energy_above_hull_meV_per_atom": 0, "magnetic_order": "none"}, "notes_on_the_results": {"notes": ["The conductivity would be 14% higher without four-phonon scattering, and 3% lower in the relaxation-time approximation.", "Our own correction for the longest sound waves, which phono3py's mesh samples poorly, gives 6% of the conductivity.", "By the fitted force constants, the lowest optical mode at Γ is 177 cm⁻¹, with 57% of its kinetic energy on Ni, 31% on Bi and 12% on Sc; and the lowest mode of the waves that double the cell, at X, is 83 cm⁻¹, moving the atoms mostly across the wavevector, with 86% of its kinetic energy on Bi.", "A separate calculation of its harmonic spectrum, by frozen waves, found no imaginary mode at its own wavevectors."]}, "run_times": {"this_property": ["Drawing of randomly displaced supercells: 1 s on 4 vCPUs (AMD EPYC).", "r²SCAN single point, 82 runs: from 12 s (18 atoms, 48 k-points) to 64 s (30 atoms, 80 k-points) on 16 vCPUs (AMD EPYC), summing to 37 min.", "phono3py and FourPhonon, phonon Boltzmann transport with three-phonon scattering and randomly sampled four-phonon processes, after a fit of force constants to given forces (3 atoms, 4,913 three-phonon q-points): 76 s on 16 vCPUs (AMD EPYC).", "Together these used 10 vCPU-hours."]}}